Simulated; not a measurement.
{"formula": "RbNaTl2Cl8", "space_group": "I-4", "property": "relaxed structure and formation energy", "method": {"name": "r²SCAN+rVV10", "program": "our DFT code"}, "notes": ["A learned potential took the relaxation's first steps, and DFT finished it. No distortion of lower symmetry was looked for, except any that an order of spins or orbitals brings, so the crystal may be unstable against one.", "The values with spin–orbit coupling rest on a further run, with no atom moved. All the others leave it out. In our tests on six compounds, our DFT code and VASP differed by 0.01 eV per atom on average in the coupling's effect on the formation energy.", "The hull is built from a list of measured and predicted phases of these elements, in the same method. Most of those were relaxed by a learned potential and then loosely by DFT, which in a few left the potential's cell as it was.", "Without spin–orbit coupling, which lowers free atoms of Tl, Pb, Bi and Po, the cohesive energy is too high.", "A label such as Tl1 counts that element's sites, in the structure's order.", "The formation energy is relative to bcc Rb, bcc Na, hcp Tl and Cl₂ molecules.", "Our list of phases has no other structure of this formula, so none was compared.", "The gap of a halide in r²SCAN+rVV10 is typically 25 to 35% too narrow, by our tests."], "values": {"formation_energy_eV_per_atom": -1.368, "energy_above_hull_meV_per_atom": 26, "cohesive_energy_eV_per_atom": 2.8, "band_gap_eV": 2.6, "gap_is_direct": true, "least_direct_gap_eV": 2.6, "density_g_per_cm3": 3.84, "volume_Å3_per_atom": 28.83, "magnetic_order": "none", "formation_energy_with_spin_orbit_eV_per_atom": -1.357, "band_gap_with_spin_orbit_eV": 2.6, "least_direct_gap_with_spin_orbit_eV": 2.6, "dimensions_of_bonding": 3, "is_polar": false, "nearest_neighbours_Å": {"Tl–Cl": 2.46, "Na–Cl": 2.98, "Rb–Cl": 3.18}, "neighbours": {"Rb": "8 Cl (4 at 3.18 and 4 at 3.28 Å) [RbCl₈ triangular dodecahedron]", "Na": "8 Cl (4 at 2.98 and 4 at 3.11 Å) [NaCl₈ triangular dodecahedron]", "Tl1": "4 Cl at 2.46 Å [TlCl₄ tetrahedron]", "Tl2": "4 Cl at 2.47 Å [TlCl₄ tetrahedron, angles 104 to 121°]", "Cl1": "1 Tl at 2.46 Å, 1 Na at 3.11 Å and 1 Rb at 3.18 Å", "Cl2": "1 Tl at 2.47 Å, 1 Na at 2.98 Å and 1 Rb at 3.28 Å"}, "lowest_mixture_of_other_formulas": [{"formula": "Rb3Tl2Cl9", "space_group": "R-3c", "share_of_atoms": 0.389, "formation_energy_eV_per_atom": -1.59, "structure_is_by_analogy": true}, {"formula": "TlCl3", "space_group": "C2/m", "share_of_atoms": 0.333, "formation_energy_eV_per_atom": -0.939, "structure_is_from": "the Materials Project"}, {"formula": "Na3TlCl6", "space_group": "P-31c", "share_of_atoms": 0.278, "formation_energy_eV_per_atom": -1.665, "structure_is_by_analogy": true}], "energy_above_that_mixture_meV_per_atom": 26}, "structure": {"cell": {"a": 6.801, "c": 14.957}, "sites": [["Rb", "2a", 0, 0, 0], ["Na", "2c", 0, 0.5, 0.25], ["Tl", "2b", 0, 0, 0.5], ["Tl", "2d", 0, 0.5, 0.75], ["Cl", "8g", 0.1655, 0.2473, 0.4065], ["Cl", "8g", 0.1857, 0.7543, 0.8316]], "relaxed_in": "r²SCAN+rVV10", "before_relaxation": {"source": "a calculated one from the Alexandria database", "space_group": "I-4", "cell": {"a": 6.947, "c": 15.9}, "sites": [["Rb", "2a", 0, 0, 0], ["Na", "2c", 0, 0.5, 0.25], ["Tl", "2b", 0, 0, 0.5], ["Tl", "2d", 0, 0.5, 0.75], ["Cl", "8g", 0.1558, 0.2496, 0.4115], ["Cl", "8g", 0.1771, 0.7564, 0.8274]]}}, "notes_on_the_results": {"notes": ["Through its 8 Cl, Na shares corners with 8 Tl. Through its 4 Cl, each Tl shares corners with 4 Na. That count leaves out Rb.", "No moments survive from a start with parallel spins.", "The band gap is direct, at Γ."], "on_the_method": {"known_error": "On compounds with a large volume per atom in our tests, it missed measured formation enthalpies by 0.06 eV per atom and volumes by 1.7% on average. Its competing phases and elements may have used any of our builds. Put on one zero, their energies agreed within 0.13 meV per atom in nine of ten, but about one magnetic run in fifty ended in another state."}}, "run_times": {"relaxation_and_ground_state": ["The learned potential PET-MAD, first guess at the structure, which DFT may not use (12 atoms): 14 s on 4 vCPUs (AMD EPYC).", "Our DFT code, r²SCAN+rVV10 single point, 3 runs (12 atoms): from 11 s (16 k-points) to 28 s (128 k-points) on 4 vCPUs (Intel Xeon), summing to 57 s.", "Our DFT code, r²SCAN+rVV10 relaxation (12 atoms, 32 k-points, 5 steps): 5 s on 16 vCPUs (AMD EPYC).", "Our DFT code, r²SCAN+rVV10 single point with band energies (12 atoms, 32 k-points, bands at 34 k-points): 13 s on 16 vCPUs (Intel Xeon).", "Our DFT code, r²SCAN+rVV10 single point with band energies (12 atoms, 32 k-points, bands at 4 k-points): 14 s on 4 vCPUs (Intel Xeon).", "Our DFT code, r²SCAN+rVV10+SOC single point with band energies (12 atoms, 16 k-points, bands at 8 k-points): 4 s on 16 vCPUs (AMD EPYC).", "Together these used 12 vCPU-minutes."]}}